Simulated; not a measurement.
{"formula": "VMo4Al", "space_group": "C2/m", "property": "optical response and colour of a metal", "method": {"name": "r²SCAN", "program": "dft", "known_error": "In our tests on 21 metals, its reflectance near 633 nm missed the measured one by 4 percentage points in the median, but by 19 to 28 in copper, TiN and AuAl₂, and in an earlier test by 38 in VN."}, "notes": ["The spectrum is that of independent particles, without local fields or spin–orbit coupling. The free electrons' damping isn't calculated, but taken as 0.1 eV. The transitions between bands are smeared by 0.1 eV, and their lifetimes, which would smooth peaks and dips, are left out.", "A reflectance is a flat surface's at normal incidence, and the colour is that of its mirror reflection in daylight. They and ε are means over polarisations. The film is free-standing and has that mean ε, and the sunlight is AM1.5G. The sphere is far smaller than the wavelength, and a value for a range is a mean over photon energy.", "The lowest plasmon is taken as the first energy at which ε₁ rises through zero with an ε₂ under 2, or under 5 if that zero is sharp. The strongest peak of energy loss can lie far higher. Over 8 eV ε₁ often grazes zero, so the plasmon can be many eV wide, and another zero could have counted. Its energy hasn't been tested against measurement."], "values": {"unscreened_plasma_energy_of_free_electrons_eV": 3.61, "least_unscreened_plasma_energy_over_polarisations_eV": 3.27, "polarisation_of_plasmon_and_onset": "in the direction in which the crystal conducts best", "lowest_plasmon_eV": 22.84, "interband_onset_eV": null, "reflectance_percent": {"450 nm": 57, "550 nm": 58, "633 nm": 60, "650 nm": 61}, "permittivity_at_633_nm": {"ε1": 2.8, "ε2": 33}, "interband_ε2": {"0.5 eV": 87, "0.75 eV": 57, "1 eV": 51, "1.25 eV": 45, "1.5 eV": 38, "2 eV": 32, "3 eV": 24, "5 eV": 14}, "colour_CIELAB": {"L*": 81, "a*": 1, "b*": 1, "C*": 2}, "sunlight_absorbed_by_an_opaque_piece_percent": 38, "daylight_through_a_10_nm_film_percent": 14, "width_of_hyperbolic_range_eV": 0.0, "absorption_of_a_small_sphere_in_water_um2_per_um3": {"400 to 700 nm": 9.0, "700 to 1350 nm": 3.3}, "mean_interband_ε2_from_800_to_2500_nm": 53}, "structure": {"cell": {"a": 9.705, "b": 3.118, "c": 6.308, "beta": 108.74}, "sites": [["V", "2a", 0, 0, 0], ["Mo", "4i", 0.3244, 0, 0.6704], ["Mo", "4i", 0.3348, 0, 0.1601], ["Al", "2c", 0, 0, 0.5]], "relaxed_in": "r²SCAN", "starting_structure": "a calculated one from the Alexandria database"}, "ground_state": {"method": "r²SCAN", "program": "dft", "energy_above_hull_meV_per_atom": 103, "magnetic_order": "none"}, "notes_on_the_results": {"notes": ["The free electrons' plasma energy is 3.61 eV (3.9 along b, 3.7 at 8° from c and 3.3 nearly perpendicular to the bc plane). The plasmon is given for light polarised in the direction in which the crystal conducts best. That polarisation's ε₁ first rises through zero at 0.87 eV, but with an ε₂ of 57 that is too damped to count as a plasmon. The lowest zero that is sharp, or has little loss, is the plasmon at 22.84 eV.", "For light polarised in the direction in which the crystal conducts best, the ε₂ of the transitions between bands is already over 1 at 0.3 eV, the lowest energy that is looked at, so no onset is given. A clear window, in which it stays under 1 just above the plasmon, is looked for only where the plasmon lies under 5 eV.", "At 633 nm, depending on the polarisation, the reflectance runs from 58 to 62%, a contrast of 4 points.", "The absorption of a small sphere of it in water has no strong, clear peak between 0.5 and 5 eV, but rises to 32 μm² per μm³ by 5 eV. The sphere's plasmon needs ε₁ near −3.5 and a small ε₂.", "From 0.41 eV to 0.86 eV, ε₁ is negative for one polarisation and positive for another, and that is the widest of several such stretches. But to count as hyperbolic it has to be larger in size than ε₂ in both, and no such range is 0.05 eV wide. Within that stretch it comes nearest at 0.72 eV, where ε is −12 + 64i along b and 11 + 62i at 34° from c."]}, "run_times": {"this_property": ["r²SCAN single point with independent-particle optics (6 atoms, 768 k-points, 384-point k-mesh for the optics, 91 bands, k·p interpolation between the k-points): 1.8 min on 4 vCPUs (Intel Xeon)."]}}